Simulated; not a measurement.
{"formula": "SrAgPuCl6", "space_group": "P-31c", "property": "relaxed structure and formation energy", "method": {"name": "r²SCAN+U (U = 1 eV on Pu)", "program": "dft", "known_error": "On 18 oxides and halides of Np and Pu in our tests, each left out of the fit of its elements' energies, it missed measured formation enthalpies by 0.04 eV per atom on average, but, partly against estimated enthalpies, it put some halides 0.05 to 0.27 too low."}, "notes": ["A learned potential took the relaxation's first steps, and DFT finished it. No distortion of lower symmetry was looked for, except any that an order of spins or orbitals brings, so the crystal may be unstable against one.", "The values with spin–orbit coupling rest on a further run, with no atom moved and the spins started along c. All the others leave it out.", "The hull is built from a list of measured and predicted phases of these elements, in the same method. Most of those were relaxed by a learned potential and then loosely by DFT, which in a few left the potential's cell as it was.", "The energies of the metals with a U, and of O₂, F₂ and Cl₂, each have a shift that is fitted to measured formation enthalpies.", "The density takes Pu's mass number as 244.", "The formation energy is relative to fcc Ag, fcc Sr (ferromagnetic in r²SCAN, unlike the real metal; the moments lower that metal by about 8 meV per Sr atom), Pu's fitted energy and Cl₂'s fitted energy.", "Our list of phases has no other structure of this formula, so none was compared.", "The moments on plutonium are the spins alone, without the orbital moment, which opposes the spin and is usually as large or larger. The real moments on plutonium, and their order, may be quite different, or they may vanish. With five 5f electrons plutonium's real moment is about 1 μB at most, and with six it is zero, so a larger spin here doesn't mean a larger real moment.", "Plutonium has no stable isotope, so this crystal is radioactive.", "The formation energy isn't corrected for spin–orbit coupling.", "In our tests on NpO₂ and PuO₂, the gap in r²SCAN+U was 0.9 to 1.4 eV too narrow (against the measured gaps in McCleskey et al., J. Appl. Phys. 113, 013515, 2013).", "With spin–orbit coupling a gap in r²SCAN+U is usually too narrow, so it needn't be nearer the real one than the gap without.", "r²SCAN+U can choose the wrong magnetic order, or give one to a crystal that really has none."], "caution": "Some of these results are doubtful; see the notes after them.", "structure": {"cell": {"a": 7.199, "c": 11.731}, "sites": [["Ag", "2b", 0, 0, 0], ["Sr", "2c", "1/3", "2/3", 0.25], ["Pu", "2d", "2/3", "1/3", 0.25], ["Cl", "12i", 0.017, 0.3428, 0.6239]], "relaxed_in": "r²SCAN+U (U = 1 eV on Pu)", "before_relaxation": {"source": "a calculated one from the Alexandria database", "space_group": "P-31c", "cell": {"a": 7.236, "c": 11.902}, "sites": [["Ag", "2b", 0, 0, 0], ["Sr", "2c", "1/3", "2/3", 0.25], ["Pu", "2d", "2/3", "1/3", 0.25], ["Cl", "12i", 0.0193, 0.3457, 0.6259]]}}, "values": {"formation_energy_eV_per_atom": -2.113, "energy_above_hull_meV_per_atom": 67, "band_gap_eV": 1.99, "gap_is_direct": true, "least_direct_gap_eV": 1.99, "density_g_per_cm3": 4.11, "volume_Å3_per_atom": 29.25, "magnetic_order": "ferromagnetic", "kind_of_order_is_decided_in_this_method": false, "net_moment_μB_per_formula_unit": 5.0, "band_gap_with_spin_orbit_eV": 1.86, "dimensions_of_bonding": 3, "is_polar": false, "nearest_neighbours_Å": {"Pu–Cl": 2.74, "Ag–Cl": 2.81, "Sr–Cl": 2.89}, "neighbours": {"Ag": "6 Cl at 2.81 Å [AgCl₆ octahedron, angles 84 to 96°]", "Sr": "6 Cl at 2.89 Å [SrCl₆ octahedron, angles 82 to 96°]", "Pu": "6 Cl at 2.74 Å [PuCl₆ octahedron, angles 85 to 94°]", "Cl": "1 Pu at 2.74 Å, 1 Ag at 2.81 Å and 1 Sr at 2.89 Å"}, "lowest_mixture_of_other_formulas": [{"formula": "PuCl3", "space_group": "P6_3/m", "share_of_atoms": 0.444, "formation_energy_eV_per_atom": -2.461, "structure_is_from": "the Materials Project"}, {"formula": "SrCl2", "space_group": "Fm-3m", "share_of_atoms": 0.333, "formation_energy_eV_per_atom": -2.837, "structure_is_from": "the Materials Project"}, {"formula": "AgCl", "space_group": "Fm-3m", "share_of_atoms": 0.222, "formation_energy_eV_per_atom": -0.63, "structure_is_from": "the Materials Project"}], "energy_above_that_mixture_meV_per_atom": 67}, "notes_on_the_results": {"notes": ["Through its 6 Cl, Ag shares corners with 6 Sr and 6 Pu. Through its 6 Cl, Sr shares edges with 3 Pu, and corners with 6 Ag. Through its 6 Cl, Pu shares edges with 3 Sr, and corners with 6 Ag.", "The magnetic order is undecided, since the lowest states are too close to rank with confidence. The spins lie 7.2 Å or more apart and hardly couple, so they would be paramagnetic at all but the lowest temperatures.", "An order of the f orbitals strains the crystal by up to 0.7% and shifts atoms by up to 0.02 Å, which is averaged out in the structure that is given. Before that averaging, Pu has 6 Cl (4 at 2.73 and 2 at 2.75 Å).", "Occupations of the f shells' natural orbitals, out of 1 for each spin, with U = 1 eV on Pu: Pu, majority 1.00, 0.99 × 4, 0.08, 0.06 and minority 0.05, 0.04, 0.03, 0.02, 0.01 × 2, 0.00. These 5f orbitals are found without spin–orbit coupling, which would mix them, so the real states are combinations of them.", "The electrons with a U may settle in several states, and this is the lowest that a search found in this cell. The orbitals with a U have less symmetry than the starting structure, and the atoms were free to follow.", "The band gap is direct, at M. Both edges of the gap belong to the majority spin."]}, "run_times": {"relaxation_and_ground_state": ["The learned potential PET-OMat, first guess at the structure, which DFT may not use (18 atoms): 10 s on 4 vCPUs (AMD EPYC).", "r²SCAN+U single point, 15 runs (18 atoms, spin-polarised): from 55 s (16 k-points, light settings) to 7.8 min (32 k-points) on 4 vCPUs (Intel Xeon), summing to 36 min.", "r²SCAN+U single point, 9 runs (spin-polarised): from 15 s (36 atoms, 9 k-points, light settings) to 3.9 min (18 atoms, 32 k-points) on 16 vCPUs, summing to 12 min.", "r²SCAN+U search for the lowest filling of the orbitals, 3 runs (18 atoms, spin-polarised, light settings): from 77 s (8 k-points) to 7.7 min (2×2×2 k-mesh) on 4 vCPUs (Intel Xeon), summing to 12 min.", "r²SCAN+U single point, with its SCF unconverged (18 atoms, 32 k-points, spin-polarised): 12 min on 4 vCPUs (Intel Xeon).", "r²SCAN+U relaxation, 5 runs (18 atoms, spin-polarised): from 66 s (16 k-points, 8 steps) to 4.0 min (81 k-points, 2 steps) on 16 vCPUs, summing to 10 min.", "r²SCAN+U single point with band energies, 3 runs (18 atoms, spin-polarised): from 46 s (81 k-points, bands at 57 k-points) to 99 s (18 k-points, bands at 15 k-points) on 16 vCPUs, summing to 4.0 min.", "r²SCAN+U+SOC single point with band energies, 2 runs (18 atoms, 18 k-points): 2.2 min (bands at 15 k-points) and 58 min (with a search for the band edges over many further k-points) on 16 vCPUs.", "Together these used 27 vCPU-hours."]}}